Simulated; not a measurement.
{"formula": "RbPuSnCl6", "space_group": "P312", "property": "effective masses", "method": {"name": "r²SCAN+rVV10 without spin–orbit coupling or phonons, as the bare bands' conductivity masses, averaged over each edge's carriers at 300 K", "program": "The DFT code and BoltzTraP2 26.3.1"}, "notes": ["A carrier's mass is the harmonic mean over directions.", "The distance to the next band is the least at one k-point, among the states within 0.1 eV of the edge.", "The masses are averaged over magnetic domains.", "A density-of-states mass is that of one band with both spins which would hold as many carriers.", "The moments are held in their order, which a real crystal may have lost at 300 K. Another order, even of nearly the same energy, can halve or double a heavy mass.", "Values are capped at 50 mₑ. A heavier mass is only rough, and the interpolation's noise can make it far too light.", "In reality an actinide's 5f bands are much changed by spin–orbit coupling and by correlation, which are left out, so the figures for any edge that is made of them are only a rough guide.", "Coordinates of k are in the reciprocal axes of the conventional cell.", "The remaining notes are on the crystal's structure and ground state.", "A partly filled 5f shell has several states in r²SCAN, and a calculation can end in one that is up to 0.1 eV per atom above the lowest, with another gap and another ranking of the magnetic orders.", "r²SCAN puts the filled 5f levels of plutonium too high and the empty ones too low, so the real gap may be much wider than r²SCAN's, as it was by 1.5 to 2 eV in our tests of three dioxides.", "With spin–orbit coupling a gap in r²SCAN+rVV10 is usually too narrow, so it needn't be nearer the real one than the gap without.", "r²SCAN+rVV10 can choose the wrong magnetic order, or give one to a crystal that really has none."], "caution": "Some of these results are doubtful; see the notes after them.", "values": {"electron_mass_mₑ": "over 50", "electron_masses_by_direction_mₑ": {"in the ab plane": "over 50", "along c": "over 50"}, "electron_density_of_states_mass_mₑ": 24, "effective_density_of_conduction_states_at_300_K_per_cm3": 2.9e+21, "conduction_bottom_at": "near k = (0.56, −0.28, 0.08)", "distance_to_the_next_conduction_band_of_its_spin_eV": 0.0, "distance_to_the_conduction_bottom_of_the_other_spin_eV": 1.64, "hole_mass_mₑ": "over 50", "hole_masses_by_direction_mₑ": {"in the ab plane": "over 50", "along c": "over 50"}, "hole_density_of_states_mass_mₑ": 23, "effective_density_of_valence_states_at_300_K_per_cm3": 2.7e+21, "valence_top_at": "M", "distance_to_the_next_valence_band_of_its_spin_eV": 0.23, "distance_to_the_valence_top_of_the_other_spin_eV": 1.15}, "structure": {"cell": {"a": 7.354, "c": 6.536}, "sites": [["Rb", "1a", 0, 0, 0], ["Pu", "1d", "1/3", "2/3", 0.5], ["Sn", "1f", "2/3", "1/3", 0.5], ["Cl", "6l", 0.0108, 0.3769, 0.2664]], "relaxed_in": "r²SCAN+rVV10", "starting_structure": "a calculated one from the Alexandria database"}, "ground_state": {"method": "r²SCAN+rVV10", "program": "dft", "energy_above_hull_meV_per_atom": 74, "magnetic_order": "ferromagnetic", "kind_of_order_is_decided_in_this_method": false}, "notes_on_the_results": {"notes": ["Electrons, whose edge lies at a point near k = (0.56, −0.28, 0.08): 180 mₑ in the ab plane and 110 along c, with a harmonic mean of 150. Their density-of-states mass, that of one band with both spins which would hold as many carriers as all their valleys do, is 23.8 mₑ. At the edge's own wavevector, the next band of its spin lies 0.04 eV higher. Among the states within 0.1 eV of the edge, that vertical distance falls to zero. The other spin's edge lies about 1.64 eV higher.", "The valence band comes within 0.02 eV of its top at a point near k = (0.56, −0.28, 0.08) too.", "Holes, whose edge lies at M: 2500 mₑ in the ab plane and 1600 along c, with a harmonic mean of 2100. Their band comes within 0.02 eV of that edge at a point near k = (0.56, −0.28, 0.08), where the gap counts as direct. Their density-of-states mass, that of one band with both spins which would hold as many carriers as all their valleys do, is 22.7 mₑ. At the edge's own wavevector, the next band of its spin lies 0.26 eV lower. Among the states within 0.1 eV of the edge, that vertical distance falls to about 0.23 eV. The other spin's edge lies about 1.15 eV lower.", "The gap of these bands, 1.15 eV, is well under HSE06's, 3.44, so their edges may be other states than the real ones, or have other shapes.", "The remaining notes are on the crystal's structure and ground state.", "The ground state's moments on plutonium are the spins alone, without the orbital moments that spin–orbit coupling brings. The real moments on plutonium, and their order, may be quite different, or they may vanish.", "The magnetic order is undecided, since the lowest states are too close to rank with confidence.", "A distortion to a lower symmetry strains the crystal by up to 1.3% and shifts atoms by up to 0.07 Å, which is averaged out in the structure that is given."], "on_the_method": {"known_error": "We have no test on magnets or on bands as narrow as its electrons' and holes', whose masses depend strongly on the functional, and whose real carriers often hop as small polarons."}}, "run_times": {"this_property": ["r²SCAN+rVV10 single point with band energies, 5 runs (9 atoms, 120 k-points, spin-polarised): from 46 s (bands at 36 k-points) to 3.7 min (bands at 320 k-points) on 16 vCPUs, summing to 9.8 min.", "BoltzTraP2, band interpolation and Boltzmann transport (9 atoms, 5 bands, 63 irreducible k-points): 3 s on 4 vCPUs (AMD EPYC).", "Together these used 2.6 vCPU-hours."]}}